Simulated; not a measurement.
{"formula": "GdNi5", "space_group": "P6/mmm", "property": "Bader charges", "method": {"name": "r²SCAN, with Bader's analysis of the density", "program": "our DFT code", "known_error": "In our tests on over 100 crystals, our DFT code's and VASP's mean charges of an element differed by 0.01 e in the median, and by about 0.3 e at most, in perchlorates, where our DFT code's match a calculation with all the electrons."}, "notes": ["A Bader charge is not an oxidation state: in a salt it's usually smaller, and in an alloy it also counts how the atoms share the space.", "Our own script averages the atoms' charges, and gives any maximum of the density on a bond between two like atoms of a non-metal or metalloid to those atoms.", "Electrons between the atoms, as in an electride, count as an atom's unless the density has a maximum there.", "The remaining notes are on the crystal's structure and ground state.", "r²SCAN can give a metal moments that are too large, or that the real one lacks, and can choose the wrong order."], "values": {"mean_charges_e": {"Gd": 1.56, "Ni": -0.31}, "mean_basin_volumes_Å3": {"Gd": 15.9, "Ni": 12.8}}, "structure": {"cell": {"a": 4.859, "c": 3.917}, "sites": [["Gd", "1a", 0, 0, 0], ["Ni", "2c", "1/3", "2/3", 0], ["Ni", "3g", 0.5, 0, 0.5]], "relaxed_in": "r²SCAN", "starting_structure": "a measured one from the Crystallography Open Database"}, "ground_state": {"method": "r²SCAN", "program": "our DFT code", "energy_above_hull_meV_per_atom": 0, "magnetic_order": "ferrimagnetic"}, "run_times": {"this_property": ["Our DFT code, r²SCAN single point with Bader charges (6 atoms, 1,300 k-points, spin-polarised): 57 s on 4 vCPUs (AMD EPYC)."]}}